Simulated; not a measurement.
{"formula": "Mg3P2", "space_group": "Ia-3", "property": "point defect", "of": {"defect": "Si on P's site", "site": ["P", "8a", 0, 0, 0]}, "method": {"name": "HSE06 supercell at one k-point, with the atoms held where r²SCAN left them after a search in PBEsol, and corrected for its size", "program": "VASP 6.6.1, with our DFT code for the band gap and the permittivities, and pydefect 0.10.1 for the correction"}, "notes": ["The remaining notes are on the crystal's structure and ground state.", "The gap in r²SCAN is typically 20 to 30% too narrow, by our tests."], "caution": "Some of these results are doubtful; see the notes after them.", "structure": {"cell": {"a": 12.011}, "sites": [["Mg", "48e", 0.1038, 0.1362, 0.6299], ["P", "8a", 0, 0, 0], ["P", "24d", 0.2737, 0, 0.25]], "relaxed_in": "r²SCAN", "starting_structure": "a measured one from the Crystallography Open Database"}, "values": {"host_band_gap_eV": 2.24, "stable_charges": [3, 0, -1], "transition_levels": [{"charges": "+3/0", "above_valence_band_eV": 0.54, "below_conduction_band_eV": 1.7}, {"charges": "0/-1", "above_valence_band_eV": 0.89, "below_conduction_band_eV": 1.35}]}, "ground_state": {"method": "r²SCAN", "program": "our DFT code", "energy_above_hull_meV_per_atom": 0, "magnetic_order": "none"}, "notes_on_the_results": {"notes": ["Charges from +3 to −1 were calculated, in a supercell of 80 atoms whose images lie 12.0 Å apart. There, at one mean-value k-point, away from Γ, VASP relaxed 19 defect structures with PBEsol, and then, with r²SCAN, the best at each charge that the defect held. A relaxation stops, often at its first step in the second functional, once it is predicted to gain under 4 meV more in the first or 8 meV in the second, and that gain is counted. One that runs out of steps may have up to 50 meV left. The size correction (after Kumagai and Oba) uses a static permittivity of 11.0. Of two sites it is on the one that is lowest at a charge of −1, by 0.05 eV in PBEsol. Its other charges were started only there, and on another site its levels may differ.", "VASP then ran HSE06 on five of the defect's structures and on the perfect cell, with the atoms held. Those are the states that were stable in r²SCAN or might become so, and the hybrid hasn't tested any other charge. The valence-band top is the perfect cell's highest level, moved by r²SCAN's step from its k-point to the true top, and the gap of 2.2 eV is HSE06's by our DFT code.", "As the Fermi level rises through the gap, the defect's charge goes from +3 to 0, then −1. (+3/0) lies 0.54 eV above the valence-band top and 1.70 eV below the conduction-band bottom. It takes more than one electron at once (negative U), and there the charge +2 lies 0.55 eV higher and +1 lies 0.14 eV higher. (0/−1) lies 0.89 eV above the valence-band top and 1.35 eV below the conduction-band bottom.", "Counting from the valence-band top, the study from r²SCAN's energies, in the same gap, has (+3/+1) at 0.50 eV; (+1/0) at 0.51 eV; (0/−1) at 1.00 eV.", "At a charge of −1, it has 6 Mg at 2.58 Å, where P had 6 Mg at 2.58 Å. At a charge of 0, with one unpaired electron and 51% of the atoms' spin on one Si, it has 6 Mg at 2.65 Å, where P had 6 Mg at 2.58 Å. At a charge of +3, it has 2 P at 2.36 Å and 2 Mg at 2.81 to 2.84 Å, where P had 6 Mg at 2.58 Å (of which 4 Mg are now 3.71 to 5.03 Å away), and lies 2.4 Å off the site, and one Mg atom has moved 2.6 Å away from the defect's site.", "At a charge of +3 it has moved so far that it is really an interstitial beside a vacancy. Only the nearest neighbours are listed, so longer bonds may be left out."], "on_the_method": {"known_error": "Only two deep acceptors' levels were checked, which were 0.06 and 0.13 eV deeper than measured."}}, "run_times": {"this_property": ["Our DFT code, r²SCAN single point (40 atoms, 3×3×3 k-mesh): 14 s on 4 vCPUs (AMD EPYC).", "Our DFT code, HSE06 single point (40 atoms, 3×3×3 k-mesh): 93 s on 32 vCPUs (AMD EPYC).", "Our DFT code, r²SCAN single point with band energies (40 atoms, 3×3×3 k-mesh, bands at 4 k-points): 8 s on 16 vCPUs (AMD EPYC).", "Our DFT code, r²SCAN DFPT Γ-point phonons, permittivity and Born charges with their ground state (40 atoms, 3×3×3 k-mesh, further k-points of its own for the field's response): 2.4 min on 16 vCPUs (AMD EPYC).", "pydefect, finite-size charge corrections, 26 runs: 2 to 3 s each on 4 vCPUs, summing to 60 s.", "Its runs, timed or not, include those on the perfect crystal, and the semilocal search for the defect's structures."]}}